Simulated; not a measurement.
{"formula": "C34H26O4", "space_group": "P-1", "property": "band gap", "method": {"name": "HSE06, without phonons or spin–orbit coupling, but for the values that name the coupling", "program": "dft", "known_error": ""}, "notes": ["Coordinates of k are in the reciprocal axes of the conventional cell."], "structure": {"cell": {"a": 5.92, "b": 9.163, "c": 10.882, "alpha": 85.63, "beta": 80.9, "gamma": 88.28}, "sites": [["C", "2i", 0.0088, 0.2183, 0.2934], ["C", "2i", 0.0104, 0.6342, 0.251], ["C", "2i", 0.0539, 0.1827, 0.1597], ["C", "2i", 0.0835, 0.1982, 0.5103], ["C", "2i", 0.0686, 0.6075, 0.1262], ["C", "2i", 0.1184, 0.7065, 0.4494], ["C", "2i", 0.1431, 0.1676, 0.3776], ["C", "2i", 0.1761, 0.6807, 0.317], ["C", "2i", 0.1907, 0.6859, 0.6695], ["C", "2i", 0.2189, 0.053, 0.1386], ["C", "2i", 0.2451, 0.6477, 0.5366], ["C", "2i", 0.2894, 0.6327, 0.0637], ["C", "2i", 0.351, 0.0736, 0.3441], ["C", "2i", 0.3988, 0.7039, 0.2545], ["C", "2i", 0.4248, 0.0718, 0.2037], ["C", "2i", 0.4249, 0.5465, 0.5088], ["C", "2i", 0.4533, 0.6823, 0.1284], ["H", "2i", 0.0605, 0.4336, 0.9218], ["H", "2i", 0.1087, 0.8355, 0.8717], ["H", "2i", 0.123, 0.2812, 0.1042], ["H", "2i", 0.1622, 0.3843, 0.7017], ["H", "2i", 0.1308, 0.9518, 0.1759], ["H", "2i", 0.2723, 0.0435, 0.0385], ["H", "2i", 0.315, 0.9623, 0.3862], ["H", "2i", 0.3324, 0.6149, 0.9653], ["H", "2i", 0.3753, 0.295, 0.9195], ["H", "2i", 0.447, 0.0151, 0.8159], ["H", "2i", 0.4883, 0.1088, 0.3909], ["H", "2i", 0.474, 0.2557, 0.6957], ["H", "2i", 0.5059, 0.1757, 0.1685], ["O", "2i", 0.1971, 0.1421, 0.5872], ["O", "2i", 0.3107, 0.6369, 0.7453]], "relaxed_in": "r²SCAN+rVV10", "starting_structure": "a measured one from the Crystallography Open Database"}, "values": {"band_gap_eV": 1.85, "gap_type": "indirect, but nearly direct", "valence_top_at": "Γ", "conduction_bottom_at": "zone-boundary point k = (0.5, 0.5, 0)", "least_direct_gap_eV": 1.88, "least_direct_gap_at": "zone-boundary point k = (0.5, 0.5, 0)", "band_gap_with_spin_orbit_eV": 1.85}, "ground_state": {"method": "r²SCAN+rVV10", "program": "dft", "energy_above_hull_meV_per_atom": 226, "band_gap_eV": 1.21, "magnetic_order": "none"}, "notes_on_the_results": {"notes": ["Spin–orbit coupling doesn't change the gap in r²SCAN on this structure, and so is taken not to change HSE06's.", "The remaining notes are on the crystal's structure and ground state.", "Its volume ends 6% smaller than in the measured structure from which it began. The calculation leaves out thermal and zero-point expansion."]}, "run_times": {"this_property": ["HSE06 single point with band energies (64 atoms, 20 k-points, bands at 6 k-points): 26 s on 32 vCPUs (AMD EPYC).", "r²SCAN single point, 2 runs (64 atoms): 9 s (20 k-points) and 20 s (72 k-points) on 16 vCPUs (AMD EPYC).", "r²SCAN single point with band energies, 2 runs (64 atoms, 20 k-points): 24 s (bands at 31 k-points) and 25 s (bands at 103 k-points) on 16 vCPUs (AMD EPYC).", "r²SCAN+SOC single point with band energies (64 atoms, 20 k-points, with a search for the band edges over many further k-points): 31 s on 16 vCPUs (AMD EPYC).", "Together these used 43 vCPU-minutes.", "Of these, the runs added for a study of the band edges with spin–orbit coupling (methods run: r²SCAN, r²SCAN+SOC) used 29 vCPU-minutes.", "A calculation may also rest on runs that weren't added for it."]}}